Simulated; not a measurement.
{"formula": "Mg3Al2Se6", "space_group": "R3", "property": "effective masses", "method": {"name": "r²SCAN+rVV10 without spin–orbit coupling or phonons, as the bare bands' conductivity masses, averaged over each edge's carriers at 300 K", "program": "The DFT code and BoltzTraP2 26.3.1", "known_error": "In our tests against HSE06 with spin–orbit coupling, r²SCAN's mean masses were 8% off for the electrons of 12 semiconductors and 13% off for the holes of nine, which were mostly too light."}, "notes": ["A carrier's mass is the harmonic mean over directions.", "The distance to the next band is the least at one k-point, among the states within 0.1 eV of the edge.", "Coordinates of k are in the reciprocal axes of the conventional cell.", "The remaining notes are on the crystal's structure and ground state.", "The gap in r²SCAN+rVV10 is typically 20 to 30% too narrow, by our tests."], "values": {"electron_mass_mₑ": 0.26, "electron_masses_by_direction_mₑ": {"in the ab plane": 0.27, "along c": 0.24}, "electron_density_of_states_mass_mₑ": 0.26, "effective_density_of_conduction_states_at_300_K_per_cm3": 3.2e+18, "conduction_bottom_at": "Γ", "distance_to_the_next_conduction_band_eV": 1.01, "hole_mass_mₑ": 1.6, "hole_masses_by_direction_mₑ": {"in the ab plane": 4.1, "along c": 0.72}, "hole_density_of_states_mass_mₑ": 4.9, "effective_density_of_valence_states_at_300_K_per_cm3": 2.7e+20, "valence_top_at": "near k = (0.23, −0.11, 0.02)", "distance_to_the_next_valence_band_eV": 0.33}, "structure": {"cell": {"a": 7.109, "c": 19.646}, "sites": [["Mg", "9b", 0.0048, 0.3133, 0], ["Al", "3a", 0, 0, 0.1686], ["Al", "3a", 0, 0, 0.5046], ["Se", "3a", 0, 0, 0.2907], ["Se", "3a", 0, 0, 0.6276], ["Se", "3a", 0, 0, 0.9449], ["Se", "9b", 0.0251, 0.3348, 0.1315]], "relaxed_in": "r²SCAN+rVV10", "starting_structure": "a calculated one, made by putting other elements into a structure from the Materials Project or the Crystallography Open Database and relaxing it with the learned potential PET-OMat"}, "ground_state": {"method": "r²SCAN+rVV10", "program": "dft", "energy_above_hull_meV_per_atom": 49, "magnetic_order": "none"}, "run_times": {"this_property": ["r²SCAN+rVV10 single point with band energies, 6 runs (11 atoms, 50 k-points): from 12 s (bands at 40 k-points) to 31 s (bands at 320 k-points) on 16 vCPUs (AMD EPYC), summing to 2.2 min.", "r²SCAN+rVV10 single point with band energies (11 atoms, 50 k-points, bands at 1 k-point): 14 s on 4 vCPUs (AMD EPYC).", "BoltzTraP2, band interpolation and Boltzmann transport (11 atoms, 4 bands, 542 irreducible k-points): 34 s on 4 vCPUs (AMD EPYC).", "Together these used 39 vCPU-minutes."]}}